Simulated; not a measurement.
{"formula": "Y8C4O3", "space_group": "C2/m", "property": "plasma frequency and Fermi velocity", "method": {"name": "r²SCAN", "program": "The DFT code and BoltzTraP2 26.3.1", "known_error": "In our tests on 28 metals, its plasma frequencies missed the measured ones by 13% in the median and were mostly too high, most of all in the magnets Fe and FeSn, at 1.7 and 2.6 times the measured."}, "notes": ["BoltzTraP2 interpolated the bands from 1810 irreducible k-points. The sums over the Fermi surface are at 300 K, without spin–orbit coupling. The plasma frequency is Drude's, unscreened. All electrons are taken to have one mean free path λ, which isn't calculated. Correlations that make electrons heavier are left out."], "caution": "Some of these results are doubtful; see the notes after them.", "values": {"plasma_frequency_eV": 1.37, "rms_fermi_velocity_1e5_m_per_s": 2.23, "resistivity_times_mean_free_path_1e-16_ohm_m2": 77.0, "lowest_plasma_frequency_eV": 1.29, "highest_plasma_frequency_eV": 1.53, "resistivity_times_mean_free_path_along_best_axis_1e-16_ohm_m2": 56.0, "resistivity_times_mean_free_path_along_worst_axis_1e-16_ohm_m2": 98.3}, "structure": {"cell": {"a": 9.952, "b": 10.016, "c": 7.029, "beta": 134.77}, "sites": [["Y", "4g", 0, 0.2432, 0], ["Y", "4h", 0, 0.2536, 0.5], ["Y", "4i", 0.2462, 0, 0.4821], ["Y", "4i", 0.2459, 0, 0.9993], ["C", "2a", 0, 0, 0], ["C", "2d", 0, 0.5, 0.5], ["C", "4e", 0.25, 0.25, 0], ["O", "2c", 0, 0, 0.5], ["O", "4f", 0.25, 0.25, 0.5]], "relaxed_in": "r²SCAN", "starting_structure": "a calculated one from the Alexandria database"}, "ground_state": {"method": "r²SCAN", "program": "dft", "energy_above_hull_meV_per_atom": 37, "magnetic_order": "none"}, "notes_on_the_results": {"notes": ["The plasma frequency is 1.53 eV at 9° from the normal to the ab plane and 1.29 across that direction, with a root mean square of 1.37. On their own k-mesh, these sums have 0.24 states per eV and atom at the Fermi level.", "The resistivity times λ is 56.0 × 10⁻¹⁶ Ω m² at 4° from the normal to the ab plane, 91.7 along b and 98.3 at 4° from a, with a harmonic mean of 77.0.", "In this method it has few carriers, whose number rests on a slight overlap of the bands, so these figures are only rough."]}, "run_times": {"this_property": ["r²SCAN single point with band energies, 8 runs (15 atoms, 192 k-points): from 12 s (bands at 91 k-points) to 32 s (bands at 905 k-points) on 16 vCPUs (AMD EPYC), summing to 3.2 min.", "BoltzTraP2, band interpolation and Boltzmann transport, 4 runs (15 atoms, 6 bands): from 3 s (91 irreducible k-points) to 16 s (1,810 irreducible k-points) on 4 vCPUs (AMD EPYC), summing to 25 s.", "Together these used 53 vCPU-minutes."]}}